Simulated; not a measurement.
{"formula": "Ba6Au5As", "space_group": "Immm", "property": "optical response and colour of a metal", "method": {"name": "r²SCAN", "program": "dft", "known_error": "In our tests on 21 metals, its reflectance near 633 nm missed the measured one by 4 percentage points in the median, but by 19 to 28 in copper, TiN and AuAl₂, and in an earlier test by 38 in VN."}, "notes": ["The spectrum is that of independent particles, without local fields or spin–orbit coupling. The free electrons' damping isn't calculated, but taken as 0.1 eV. The transitions between bands are smeared by 0.1 eV, and their lifetimes, which would smooth peaks and dips, are left out.", "A reflectance is a flat surface's at normal incidence, and the colour is that of its mirror reflection in daylight. They and ε are means over polarisations. The film is free-standing and has that mean ε, and the sunlight is AM1.5G. The sphere is far smaller than the wavelength, and a value for a range is a mean over photon energy. The dip is the lowest clear local minimum from 390 to 750 nm, and its place is only rough.", "r²SCAN puts the filled d bands of Au too high, so any transitions from them begin too low, in a true metal by some tenths of an eV.", "The lowest plasmon is taken as the first energy at which ε₁ rises through zero with an ε₂ under 2, or under 5 if that zero is sharp. The strongest peak of energy loss can lie far higher. Over 8 eV ε₁ often grazes zero, so the plasmon can be many eV wide, and another zero could have counted. Its energy hasn't been tested against measurement."], "values": {"unscreened_plasma_energy_of_free_electrons_eV": 2.71, "least_unscreened_plasma_energy_over_polarisations_eV": 2.5, "polarisation_of_plasmon_and_onset": "along b", "lowest_plasmon_eV": 9.31, "interband_onset_eV": null, "reflectance_percent": {"450 nm": 27, "550 nm": 40, "633 nm": 47, "650 nm": 49}, "permittivity_at_633_nm": {"ε1": -2.2, "ε2": 9.3}, "dip_in_reflectance": {"wavelength_nm": 410, "reflectance_percent": 21}, "interband_ε2": {"0.5 eV": 52, "0.75 eV": 24, "1 eV": 12, "1.25 eV": 9.5, "1.5 eV": 9.3, "2 eV": 8.6, "3 eV": 4.2, "5 eV": 5.5}, "plasmonic_quality_−ε1/ε2_at_633_nm": 0.23, "colour_CIELAB": {"L*": 69, "a*": 0, "b*": 16, "C*": 16}, "sunlight_absorbed_by_an_opaque_piece_percent": 53, "daylight_through_a_10_nm_film_percent": 48, "width_of_hyperbolic_range_eV": 0.0, "absorption_of_a_small_sphere_in_water_um2_per_um3": {"400 to 700 nm": 27, "700 to 1350 nm": 11}, "mean_interband_ε2_from_800_to_2500_nm": 18}, "structure": {"cell": {"a": 5.624, "b": 7.98, "c": 17.036}, "sites": [["Ba", "4g", 0, 0.258, 0], ["Ba", "8l", 0, 0.2469, 0.3361], ["Au", "2b", 0, 0.5, 0.5], ["Au", "4i", 0, 0, 0.1671], ["Au", "4j", 0.5, 0, 0.3257], ["As", "2c", 0.5, 0.5, 0]], "relaxed_in": "r²SCAN", "starting_structure": "a calculated one from the Alexandria database"}, "ground_state": {"method": "r²SCAN", "program": "dft", "energy_above_hull_meV_per_atom": 43, "magnetic_order": "none"}, "notes_on_the_results": {"notes": ["The free electrons' plasma energy is 2.71 eV (2.7 along a, 2.9 along b and 2.5 along c). The plasmon is given for light polarised along b, where the crystal conducts best. That polarisation's ε₁ first rises through zero at 1.30 eV, but with an ε₂ of 8.3 that is too damped to count as a plasmon. The lowest zero that is sharp, or has little loss, is the plasmon at 9.31 eV.", "Up to 8 eV, the mean ε₂ of the transitions between bands has local peaks of 14 at 1.7 eV and 8.2 at 3.5 eV. For light polarised along b, the ε₂ of the transitions between bands is already over 1 at 0.3 eV, the lowest energy that is looked at, so no onset is given. A clear window, in which it stays under 1 just above the plasmon, is looked for only where the plasmon lies under 5 eV.", "At 633 nm, depending on the polarisation, it reflects 47% along a, 49% along b and 45% along c, a contrast of 3 points by the unrounded values.", "Between 0.5 and 5 eV, a small sphere of it in water absorbs with its most prominent peak at 2.64 eV, where its cross-section for each volume is 35 μm² per μm³ and ε is −0.37 + 6.4i for the polarisation that absorbs most. By 5 eV that cross-section has risen further, to 69. The sphere's plasmon needs ε₁ near −3.5 and a small ε₂.", "From 2.14 eV to 2.70 eV, ε₁ is negative for one polarisation and positive for another, and that is the widest of several such stretches. But to count as hyperbolic it has to be larger in size than ε₂ in both, and no such range is 0.05 eV wide. Within that stretch it comes nearest at 2.31 eV, where ε is −0.54 + 6.5i along a, 0.91 + 8.2i along b and −2.2 + 7.1i along c."]}, "run_times": {"this_property": ["r²SCAN single point with independent-particle optics (12 atoms, 160 k-points, 80-point k-mesh for the optics, 220 bands, k·p interpolation between the k-points): 2.5 min on 4 vCPUs (AMD EPYC)."]}}